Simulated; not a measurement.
{"formula": "WFePt4", "space_group": "P4/mmm", "property": "magnetocrystalline anisotropy and orbital moments", "method": {"name": "r²SCAN with spin–orbit coupling, in the projected form, by second variation, summed by tetrahedra", "program": "dft", "known_error": "On 20 ferromagnetic metals in our tests, given their measured structures and orders, it had the measured easy direction for 16 and the anisotropy constant within a factor of two for 10, but another order can reverse its sign. r²SCAN has no unique form for spins that can tilt. On 60 random magnets with small cells, in the DFT code but with smearing, older PAW data and coarser k-meshes, the spin–orbit part in its multicollinear form, which we trust less, differed from the projected form's by a median of 21%, and had the other sign for 6. In the projected form, second variation came within 10% of self-consistent runs for 56 of the 58 of those that had both."}, "notes": ["With so heavy an element, second variation can be a third off a self-consistent result.", "The anisotropy is for 0 K, and includes the dipolar energy. We haven't tested the orbital moments against measurements.", "An element's sites are numbered as they come in the structure.", "The remaining notes are on the crystal's structure and ground state.", "r²SCAN puts the magnetic metals Cr, Fe and Co too low in energy beside many of their compounds, so one that has been made can seem unstable, most of all where that element is among its competing phases.", "r²SCAN can give a metal moments that are too large, or that the real one lacks, and can choose the wrong order."], "structure": {"cell": {"a": 2.758, "c": 11.71}, "sites": [["W", "1a", 0, 0, 0], ["Fe", "1d", 0.5, 0.5, 0.5], ["Pt", "2g", 0, 0, 0.3469], ["Pt", "2h", 0.5, 0.5, 0.1641]], "relaxed_in": "r²SCAN", "starting_structure": "a calculated one from the Alexandria database"}, "values": {"anisotropy_constant_MJ_per_m3": 2.44, "anisotropy_energy_meV_per_magnetic_atom": 1.4, "easy_axis": "c", "direction_is_clear_of_the_k_point_error": true, "orbital_moments_μB": {"spins along c": {"Fe": 0.06, "Pt1": 0.055, "Pt2": 0.014}, "spins along a": {"Fe": 0.047, "Pt1": 0.067, "Pt2": 0.008}}}, "ground_state": {"method": "r²SCAN", "program": "dft", "energy_above_hull_meV_per_atom": 24, "magnetic_order": "antiferromagnetic"}, "notes_on_the_results": {"notes": ["In the calculated order, spins are parallel out to 11.37 Å, and opposed in 1/3 of the Fe–Fe pairs at 11.70 Å and in all at 12.03 Å. The real crystal's pattern can be another.", "Spin–orbit coupling is added to the collinear state by second variation. In r²SCAN the spin moments within atomic spheres are Fe ±3.36, Pt1 ±0.29, Pt2 ±0.06 μB.", "The easy axis is c. Spins at right angles to it, along a, cost 1.35 meV per magnetic atom more, so K = 2.44 MJ/m³, to within about 0.26 from the k-points and how they are summed.", "In meV per magnetic atom, the energy along a less that along c is made of +1.50 from spin–orbit coupling in second variation with smearing, +0.06 from removing the smearing and −0.20 from the dipolar fields between the atoms (without a sample's shape). Half the change in each element's spin–orbit energy is W +0.14, Fe −0.39, Pt +1.26. That splits what two elements cause together equally between them, and would add up to the first part if second order were exact.", "Orbital moments are means over a site's atoms, projected on orthogonalised (Löwdin) atomic orbitals, in second variation, and positive where parallel to the atom's spin.", "The dipolar part is summed over the spin density of the run without spin–orbit coupling. It leaves out each atom's field on itself, taking an atom to be all the points that lie nearest to it.", "In its projected form, r²SCAN sees the spin density only along the direction that is being tested, so a tilt of the spins away from that direction has no exchange field.", "The finest k-mesh has 1,936 points. The directions' energies are summed on it by tetrahedra, which have no smearing but converge more slowly with the k-mesh. The density, the spin and orbital moments and the elements' shares have a Gaussian smearing of 0.1 eV. The PAW data and the cutoff, of 627 eV, are the defaults of the DFT code."]}, "run_times": {"this_property": ["r²SCAN single point (12 atoms, 242 k-points, spin-polarised): 35 s on 8 vCPUs (Intel Xeon).", "NumPy and SciPy, dipolar sum over the spin density: 6 s on 8 vCPUs (Intel Xeon).", "r²SCAN single point with force-theorem magnetic anisotropy, continued from the converged state, 2 runs (12 atoms, 242 k-points, spin-polarised): 1.8 min and 4.3 min (1,936-point k-mesh for the non-self-consistent bands) on 8 vCPUs (Intel Xeon).", "Together these used 55 vCPU-minutes."]}}